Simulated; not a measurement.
{"material": "amorphous Sn₄₉Zn₃₅In₁₆ oxide", "family": "amorphous oxide semiconductors", "design": {"base": "Sn", "second": "Zn", "second_percent": 35, "third": "In", "third_percent": 16, "fourth": null, "fourth_percent": 0}, "nominal_atomic_percent": {"In": 6.23, "O": 61.09, "Sn": 19.07, "Zn": 13.62}, "method": "One cell of this glass, which learned potentials quenched from the melt and DFT then relaxed. One cell's values scatter about the glass's. Springs kept the hot anions from pairing. So fast a quench leaves more disorder than a real glass has, and the composition may really crystallise or unmix. VASP then calculated the cells in r²SCAN+rVV10 at one k-point, without spin. A cell counts as relaxed if no force is over 0.15 eV/Å. A learned potential proposes how the ions follow a strain or a field, and directions in which it slides are pinned. That can leave one cell's modulus a fifth too high. The moduli are Voigt's averages, an upper bound. Neighbours are counted within 1.32 times the cation's usual distance to its three nearest anions, and their means are over the cations. The mean bond length averages each kind of bond's median. The formation energy is from the elements' crystals and molecules, whose runs had their own cutoff and k-meshes, with no correction. The electrons' responses are plain r²SCAN's. The spectrum is of independent electrons on a finer mesh, with the empty bands raised by HSE06's shift. Tauc's line is fitted where α is 30,000 to 200,000 per cm, and no gap is given where it ends well below the cells' lowest transitions. The index is at 633 nm, from ε∞ in a finite field, with that spectrum's dispersion.", "check_against_measurements": {"summary": "Against measurements on dense films and bulk glasses of oxides and oxynitrides, this method's mean error, and its root-mean-square error in a change, were: density 1% low and 5% (45 cases); Young's modulus 18% low and 21% (29 cases); index 1% high and 3% (34 cases); dielectric constant κ 3% low and 37% (76 cases); Tauc gap 13% low and 23% (31 cases, and 1 with no value). Over amorphous materials of all sorts, they were 1% high and 2% for 50 bond lengths, and 1% high and 13% for 53 coordination numbers. No formation energy or thermal conductivity was compared.", "properties": {"density": {"bar": "met", "least_change_taken_as_resolved": "12%"}, "Young's modulus": {"bar": "missed, with an error in a change of 21% (23% among films), against a bar of 11% and 64% for predicting no change", "least_change_taken_as_resolved": "26%"}, "refractive index": {"bar": "missed, with an error in a change of 4.1% among films, against a bar of 3.5% and 19% for predicting no change", "least_change_taken_as_resolved": "7%"}, "dielectric constant κ": {"bar": "missed, with an error in a change of 37% (45% among films), against a bar of 15% and 90% for predicting no change", "least_change_taken_as_resolved": "57%"}, "mean bond length": {"bar": "missed, with an error in a change of 2.7% among films, against a bar of 2% and 22% for predicting no change", "least_change_taken_as_resolved": "4%"}, "mean coordination number": {"bar": "missed, with an error in a change of 13% (15% among films), against a bar of 10% and 69% for predicting no change", "least_change_taken_as_resolved": "17%"}}}, "atoms_in_the_cell": {"In": 6, "O": 61, "Sn": 19, "Zn": 14}, "density_g_per_cm3": 6.291, "youngs_modulus_gpa": 100.307, "mean_coordination": 5.282, "mean_bond_length_angstrom": 2.065, "formation_energy_ev_per_atom": -1.689, "bulk_modulus_gpa": 88.437, "shear_modulus_gpa": 38.257, "failures": [], "structure_from_the_learned_potential": {"cubic_cell_side_angstrom": 10.875, "positions_angstrom": {"In": [[5.917, 2.713, 10.66], [6.419, 0.214, 1.726], [5.355, 0.77, 4.857], [5.809, 8.152, 2.925], [0.611, 6.327, 5.623], [8.527, 1.137, 4.746]], "O": [[0.975, 4.231, 5.4], [10.293, 10.483, 7.194], [8.152, 6.454, 9.64], [2.511, 9.218, 0.346], [4.116, 7.063, 2.011], [1.464, 2.01, 6.693], [10.392, 7.962, 8.332], [6.246, 4.136, 1.56], [8.935, 5.293, 1.508], [7.894, 9.185, 10.123], [9.704, 7.969, 2.628], [6.896, 3.896, 6.698], [8.867, 10.018, 4.616], [1.84, 0.884, 1.258], [9.459, 2.529, 3.436], [9.3, 2.385, 6.245], [0.117, 4.915, 9.932], [7.671, 8.96, 7.603], [4.918, 8.851, 9.326], [5.514, 2.45, 8.525], [7.549, 1.68, 0.854], [10.567, 7.563, 0.25], [5.153, 4.684, 9.965], [6.761, 1.478, 3.5], [7.908, 4.592, 4.24], [6.104, 6.432, 7.605], [2.3, 10.09, 6.253], [4.787, 9.614, 1.678], [4.732, 1.515, 1.081], [2.005, 7.217, 6.969], [10.851, 8.291, 5.326], [10.489, 2.694, 0.717], [6.882, 6.522, 2.318], [7.687, 3.786, 10.026], [1.691, 8.989, 3.086], [2.481, 6.363, 4.502], [2.723, 6.738, 10.149], [1.424, 5.597, 2.032], [1.829, 9.233, 8.738], [9.838, 5.42, 6.711], [3.939, 1.543, 6.062], [8.548, 1.144, 8.767], [7.815, 7.348, 5.009], [3.476, 0.642, 3.536], [7.022, 0.474, 6.175], [5.943, 7.08, 10.791], [0.511, 1.472, 9.264], [2.572, 3.548, 0.477], [10.075, 10.6, 2.113], [10.356, 10.13, 10.363], [3.858, 3.901, 3.229], [5.282, 6.426, 4.603], [0.478, 0.43, 4.212], [2.509, 3.592, 8.741], [1.566, 2.61, 3.228], [7.49, 9.349, 1.935], [3.902, 4.934, 6.859], [10.305, 5.602, 3.965], [4.61, 8.56, 6.599], [3.376, 0.403, 9.025], [5.884, 9.618, 4.392]], "Sn": [[9.714, 4.044, 5.196], [5.567, 4.494, 8.01], [0.755, 8.963, 7.041], [1.051, 3.112, 10.126], [3.643, 9.666, 7.933], [4.093, 7.931, 0.125], [9.234, 9.089, 0.872], [7.371, 9.204, 5.666], [6.713, 7.796, 9.027], [2.166, 0.96, 5.203], [7.197, 5.441, 0.287], [3.824, 6.788, 5.989], [10.623, 9.432, 3.726], [2.877, 10.198, 2.032], [0.068, 1.564, 2.346], [3.24, 2.452, 2.028], [8.586, 6.389, 3.347], [10.754, 5.704, 0.886], [9.122, 10.038, 8.762]], "Zn": [[9.614, 6.113, 8.459], [7.332, 2.067, 7.508], [8.89, 2.216, 10.403], [5.124, 5.295, 2.868], [1.993, 4.529, 3.681], [1.068, 7.766, 9.781], [6.853, 5.659, 5.683], [10.628, 1.533, 7.467], [2.166, 3.877, 6.848], [7.596, 3.124, 2.584], [3.25, 4.947, 10.075], [1.496, 10.777, 10.024], [3.627, 1.968, 8.036], [2.293, 7.168, 2.733]]}}, "structure_relaxed_by_dft": {"cubic_cell_side_angstrom": 10.847, "positions_angstrom": {"In": [[5.944, 2.668, 10.616], [6.404, 0.2, 1.735], [5.321, 0.797, 4.834], [5.774, 8.12, 2.908], [0.618, 6.304, 5.62], [8.505, 1.121, 4.737]], "O": [[0.966, 4.203, 5.377], [10.282, 10.464, 7.161], [8.11, 6.424, 9.59], [2.462, 9.179, 0.341], [4.091, 7.032, 1.999], [1.443, 2.009, 6.713], [10.351, 7.97, 8.31], [6.231, 4.092, 1.535], [8.89, 5.272, 1.497], [7.871, 9.152, 10.096], [9.668, 7.948, 2.621], [6.889, 3.901, 6.679], [8.819, 9.973, 4.624], [1.83, 0.889, 1.251], [9.44, 2.527, 3.432], [9.251, 2.382, 6.233], [0.118, 4.919, 9.886], [7.636, 8.93, 7.576], [4.897, 8.841, 9.291], [5.508, 2.431, 8.495], [7.556, 1.624, 0.827], [10.519, 7.514, 0.244], [5.188, 4.665, 9.943], [6.749, 1.483, 3.487], [7.882, 4.573, 4.222], [6.018, 6.435, 7.582], [2.307, 10.094, 6.219], [4.752, 9.578, 1.637], [4.738, 1.493, 1.073], [2.025, 7.208, 6.96], [10.843, 8.263, 5.315], [10.494, 2.747, 0.749], [6.846, 6.488, 2.305], [7.714, 3.749, 9.992], [1.663, 8.963, 3.081], [2.481, 6.347, 4.501], [2.738, 6.723, 10.119], [1.427, 5.555, 2.021], [1.847, 9.219, 8.705], [9.819, 5.399, 6.704], [3.914, 1.599, 6.03], [8.544, 1.114, 8.726], [7.786, 7.334, 4.998], [3.469, 0.634, 3.516], [6.968, 0.464, 6.16], [5.921, 7.062, 10.764], [0.471, 1.495, 9.28], [2.601, 3.521, 0.494], [10.032, 10.58, 2.107], [10.336, 10.098, 10.337], [3.877, 3.87, 3.246], [5.267, 6.432, 4.585], [0.45, 0.428, 4.214], [2.522, 3.609, 8.735], [1.587, 2.57, 3.269], [7.455, 9.296, 1.918], [3.886, 4.906, 6.818], [10.278, 5.597, 3.949], [4.638, 8.582, 6.559], [3.373, 0.428, 9.018], [5.839, 9.618, 4.336]], "Sn": [[9.686, 4.032, 5.177], [5.537, 4.475, 7.974], [0.771, 8.95, 7.02], [1.073, 3.128, 10.109], [3.648, 9.685, 7.892], [4.088, 7.934, 0.128], [9.208, 9.06, 0.865], [7.285, 9.177, 5.651], [6.682, 7.782, 9.001], [2.134, 1.007, 5.181], [7.162, 5.408, 0.26], [3.837, 6.785, 5.989], [10.571, 9.406, 3.728], [2.845, 10.161, 2.023], [0.071, 1.564, 2.349], [3.261, 2.425, 2.044], [8.551, 6.372, 3.335], [10.714, 5.658, 0.891], [9.115, 9.975, 8.72]], "Zn": [[9.624, 6.093, 8.464], [7.321, 2.057, 7.488], [8.916, 2.18, 10.369], [5.126, 5.269, 2.853], [2.015, 4.515, 3.679], [1.088, 7.775, 9.797], [6.834, 5.651, 5.668], [10.562, 1.54, 7.474], [2.151, 3.879, 6.839], [7.591, 3.13, 2.584], [3.286, 4.939, 10.108], [1.489, 10.763, 10.001], [3.605, 1.987, 8.011], [2.276, 7.141, 2.729]]}}, "run_times": ["melt and quench on the learned potential PET-MAD-S 1.6 (with VASP's single points, to correct its pressure), 6 runs (98 to 100 atoms): 2,343 to 5,719 s each on 16 vCPUs (AMD EPYC, Intel Xeon).", "r²SCAN+rVV10 relaxation in VASP, 6 runs (98 to 100 atoms): 867 to 1,648 s each on 16 vCPUs (AMD EPYC, Intel Xeon).", "r²SCAN response to a field in VASP, 4 runs (98 to 100 atoms): 1,353 to 3,338 s each on 16 vCPUs (AMD EPYC, Intel Xeon).", "r²SCAN+rVV10 force constants in VASP, 4 runs (98 to 100 atoms): 2,116 to 5,347 s each on 16 vCPUs (AMD EPYC, Intel Xeon).", "r²SCAN+rVV10 elastic constants in VASP, 6 runs (98 to 100 atoms): 3,277 to 10,489 s each on 16 vCPUs (AMD EPYC, Intel Xeon).", "HSE06 levels in VASP, 4 runs (98 to 100 atoms): 279 to 477 s each on 16 vCPUs (AMD EPYC, Intel Xeon).", "r²SCAN optical spectrum in VASP, 4 runs (98 to 100 atoms): 1,717 to 1,903 s each on 16 vCPUs (AMD EPYC, Intel Xeon)."]}